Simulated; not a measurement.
{"formula": "Rb3Ti3P7S25", "space_group": "P6_3", "property": "vacancy", "of": {"defect": "Rb vacancy", "charge": 0}, "method": {"name": "r²SCAN+rVV10 supercell, relaxed in a fixed cell", "program": "dft", "known_error": "In 25 pure metals the vacancy's energy was 0.3 eV from the measured one on average and up to 1.1 eV off, and five vacancies other than O's in compounds with a gap were 0.2 to 1.1 eV too low; no alloy or metallic compound was checked, and of magnetic compounds only two oxides, whose O vacancies were 0.3 and 0.9 eV too high."}, "notes": ["It is in a supercell of 152 atoms that repeats every 13.7 Å.", "In the compound the chemical potential of Rb is at most its element's, and wherever it is lower, the vacancy costs less by as much.", "This functional tends to spread holes that may really be localised, with a distortion and a deep level, and no starting structure was made to localise a single one.", "Only the neutral defect was calculated, though in a crystal with a gap a charged one may cost less.", "The remaining notes are on the crystal's structure and ground state.", "The gap in r²SCAN+rVV10 is typically 20 to 30% too narrow, by our tests."], "values": {"formation_energy_with_its_atom_put_in_its_element_eV": 4.58, "the_same_with_no_atom_moved_eV": 4.66, "element_as": "bcc Rb (space group Im-3m)", "change_of_net_moment_muB": null}, "structure": {"cell": {"a": 18.299, "c": 6.825}, "sites": [["Rb", "6c", 0.1222, 0.5161, 0], ["Ti", "6c", 0.082, 0.7734, 0.6086], ["P", "2b", "1/3", "2/3", 0.5024], ["P", "6c", 0.0632, 0.2588, 0.3896], ["P", "6c", 0.1308, 0.6374, 0.5053], ["S", "2b", "1/3", "2/3", 0.7875], ["S", "6c", 0.0629, 0.8198, 0.9222], ["S", "6c", 0.0673, 0.8704, 0.3979], ["S", "6c", 0.07, 0.3163, 0.1271], ["S", "6c", 0.0742, 0.6838, 0.3272], ["S", "6c", 0.085, 0.5151, 0.5074], ["S", "6c", 0.1181, 0.3471, 0.6039], ["S", "6c", 0.138, 0.6908, 0.772], ["S", "6c", 0.2542, 0.7028, 0.3604]], "relaxed_in": "r²SCAN+rVV10", "starting_structure": "a calculated one from the Open Quantum Materials Database"}, "ground_state": {"method": "r²SCAN+rVV10", "program": "dft", "energy_above_hull_meV_per_atom": 0, "magnetic_order": "none"}, "notes_on_the_results": {"notes": ["Relaxing moves the nearest atoms: 9 S by between 0.11 Å inwards and 0.10 Å outwards; 3 P by under 0.01 Å on average.", "It has no moment in this cell, where both spins share an odd number of electrons equally, though a lone vacancy would have at least one unpaired. The crystal's gap in r²SCAN+rVV10 is 1.52 eV, and the vacancy leaves 1.0 holes in the valence band or near it. Electrons or holes crowd the band of so small a cell, and an estimate of that, 0.05 eV, has been taken off the energy.", "A learned potential (PET-OMat) gave DFT its first guess, and found no other low minimum by pushing the atoms around this vacancy."]}, "run_times": {"this_property": ["Choice of a supercell: 1 s on 16 vCPUs (Intel Xeon).", "The learned potential PET-OMat, relaxations of a supercell with a vacancy (151 atoms, 1 defect position): 2.0 min on 16 vCPUs (AMD EPYC).", "r²SCAN+rVV10 relaxation in a fixed cell, 2 runs (2 k-points): 59 s (151 atoms, 5 steps) and 60 s (152 atoms, 6 steps) on 16 vCPUs (AMD EPYC).", "r²SCAN+rVV10 single point, 7 runs: from 15 s (76 atoms, 4 k-points) to 2.2 min (151 atoms, 2 k-points, spin-polarised) on 16 vCPUs (AMD EPYC), summing to 7.4 min.", "Together these used 3.1 vCPU-hours.", "Its runs, timed or not, include those on the perfect crystal, but not any shared ones behind its element's energy."]}}